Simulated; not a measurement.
{"formula": "Fe2Rh7Pt2", "space_group": "P-1", "property": "orbital make-up of the electronic states", "method": {"name": "r²SCAN, with Löwdin's projections of the states", "program": "our DFT code", "known_error": "In our tests on 61 crystals, our DFT code and VASP agreed within 0.05 eV on a centre and 1 point on a share nine times in ten, but another choice of orbitals often changes a share by 10 to 60% of itself, and typically moves a centre by 0.1 eV, or by 0.3 for an early metal's d and 0.7 for a metal's p."}, "notes": ["Our DFT code projects the states on free atoms' orbitals, made orthogonal by Löwdin's method, and our own script averages over energy, so counts and shares are approximate.", "A shell's centre is the mean energy of the middle 80% of its filled states, over all its element's atoms, and its marks are the means around their 10% and 90% points. Its count includes its share of the bonds, so a formally empty shell has one too.", "Energies are from the Fermi level, and states are counted down to −12 eV. A shell may have gaps between its marks, so its centre is a mean and needn't be a level. Weight in a distant band can pull a mark far out, and the centre too.", "Densities of states are of both spins, and are converged to about 5%, except beside narrow peaks and in dips. Those at the Fermi level are averaged over about 0.1 eV, so beside a steep edge they take in its tail.", "The rest of the states lies in shells that aren't named, such as most elements' outer s, or in no orbital, as between the atoms. Most metals' empty p shells aren't projected on, so their neighbours' counts and shares take in part of that weight.", "These states are calculated without spin–orbit coupling, which would split Pt 5d.", "The remaining notes are on the crystal's structure and ground state.", "r²SCAN puts the magnetic metals Cr, Fe and Co too low in energy beside many of their compounds, so one that has been made can seem unstable, most of all where that element is among its competing phases.", "r²SCAN can give a metal moments that are too large, or that the real one lacks, and can choose the wrong order."], "structure": {"cell": {"a": 4.657, "b": 6.032, "c": 6.046, "alpha": 107.54, "beta": 105.07, "gamma": 97.62}, "sites": [["Fe", "2i", 0.4547, 0.0936, 0.8105], ["Rh", "1a", 0, 0, 0], ["Rh", "2i", 0.0927, 0.8219, 0.3661], ["Rh", "2i", 0.2712, 0.4551, 0.0895], ["Rh", "2i", 0.3661, 0.268, 0.4559], ["Pt", "2i", 0.1921, 0.6486, 0.7376]], "relaxed_in": "r²SCAN", "starting_structure": "a calculated one from the Alexandria database"}, "values": {"filled_shells": {"Fe 3d": {"electrons_per_atom": 6.4, "centre_eV": -3.75, "lower_mark_eV": -5.6, "upper_mark_eV": -1.1}, "Rh 4d": {"electrons_per_atom": 8.2, "centre_eV": -2.93, "lower_mark_eV": -5.6, "upper_mark_eV": -0.7}, "Pt 5d": {"electrons_per_atom": 8.9, "centre_eV": -3.95, "lower_mark_eV": -6.0, "upper_mark_eV": -1.2}}, "states_at_the_fermi_level_per_eV_per_atom": 1.07, "mean_states_per_eV_per_atom_in_ranges_from_the_fermi_level": {"−1.5 to 0 eV": 1.2, "−0.3 to 0 eV": 1.03, "0 to 0.3 eV": 1.11, "0 to 1.5 eV": 1.07}, "shares_at_the_fermi_level_percent": {"Rh 4d": 73, "Pt 5d": 11, "Fe 3d": 9, "the rest": 7}, "states_at_the_fermi_level_per_eV_per_atom_of_its_element": {"Fe 3d": 0.56, "Rh 4d": 1.23, "Pt 5d": 0.63}}, "ground_state": {"method": "r²SCAN", "program": "our DFT code", "energy_above_hull_meV_per_atom": 51, "magnetic_order": "antiferromagnetic"}, "notes_on_the_results": {"notes": ["Within 1.5 eV of the Fermi level the density of states, per eV and atom and averaged over about 0.1 eV, is highest (1.38) at −1.45 eV. Within 1.5 eV of the Fermi level it is lowest (0.59) at the upper end of that range."]}, "run_times": {"this_property": ["Our DFT code, r²SCAN single point with density of states (22 atoms, 196 k-points, 1,152-point k-mesh for the density of states, spin-polarised): 5.1 min on 16 vCPUs (AMD EPYC)."]}}